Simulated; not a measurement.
{"formula": "Y5PtZn4", "space_group": "P4/mmm", "property": "Bader charges", "method": {"name": "r²SCAN, with Bader's analysis of the density", "program": "our DFT code", "known_error": "In our tests on over 100 crystals, our DFT code's and VASP's mean charges of an element differed by 0.01 e in the median, and by about 0.3 e at most, in perchlorates, where our DFT code's match a calculation with all the electrons."}, "notes": ["Sites are numbered by element in the order of the structure's list, and are given only where an element's atoms differ by 0.05 e or more.", "A Bader charge is not an oxidation state: in a salt it's usually smaller, and in an alloy it also counts how the atoms share the space.", "Our own script averages the atoms' charges, and gives any maximum of the density on a bond between two like atoms of a non-metal or metalloid to those atoms.", "Electrons between the atoms, as in an electride, count as an atom's unless the density has a maximum there.", "The values leave out spin–orbit coupling."], "structure": {"cell": {"a": 3.556, "c": 17.636}, "sites": [["Y", "1a", 0, 0, 0], ["Y", "2g", 0, 0, 0.2026], ["Y", "2g", 0, 0, 0.4055], ["Pt", "1d", 0.5, 0.5, 0.5], ["Zn", "2h", 0.5, 0.5, 0.1017], ["Zn", "2h", 0.5, 0.5, 0.3007]], "relaxed_in": "r²SCAN", "starting_structure": "a calculated one from the Alexandria database"}, "values": {"mean_charges_e": {"Y": 1.54, "Pt": -2.01, "Zn": -1.42}, "charges_of_unlike_sites_e": {"Y1": 1.48, "Y2": 1.48, "Y3": 1.63, "Zn1": -1.46, "Zn2": -1.38}, "mean_basin_volumes_Å3": {"Y": 16.9, "Pt": 30.0, "Zn": 27.1}}, "ground_state": {"method": "r²SCAN", "program": "our DFT code", "energy_above_hull_meV_per_atom": 15, "magnetic_order": "none"}, "run_times": {"this_property": ["Our DFT code, r²SCAN single point with Bader charges (10 atoms, 392 k-points): 30 s on 4 vCPUs (AMD EPYC)."]}}